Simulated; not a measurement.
{"formula": "Y8Si11", "space_group": "Imm2", "property": "Bader charges", "method": {"name": "r²SCAN, with Bader's analysis of the density", "program": "our DFT code", "known_error": "In our tests on over 100 crystals, our DFT code's and VASP's mean charges of an element differed by 0.01 e in the median, and by about 0.3 e at most, in perchlorates, where our DFT code's match a calculation with all the electrons."}, "notes": ["Sites are numbered by element in the order of the structure's list, and are given only where an element's atoms differ by 0.05 e or more.", "A Bader charge is not an oxidation state: in a salt it's usually smaller, and in an alloy it also counts how the atoms share the space.", "Our own script averages the atoms' charges, and gives any maximum of the density on a bond between two like atoms of a non-metal or metalloid to those atoms.", "Electrons between the atoms, as in an electride, count as an atom's unless the density has a maximum there."], "values": {"mean_charges_e": {"Y": 1.54, "Si": -1.12}, "charges_of_unlike_sites_e": {"Y1": 1.58, "Y2": 1.5, "Y3": 1.62, "Y4": 1.48, "Y5": 1.48, "Y6": 1.59, "Si1": -1.29, "Si2": -1.0, "Si3": -1.12, "Si4": -1.34, "Si5": -1.04, "Si6": -1.1, "Si7": -1.35, "Si8": -0.82}, "mean_basin_volumes_Å3": {"Y": 16.3, "Si": 23.6}}, "structure": {"cell": {"a": 4.233, "b": 7.671, "c": 24.01}, "sites": [["Y", "2a", 0, 0, 0], ["Y", "2a", 0, 0, 0.2731], ["Y", "2b", 0, 0.5, 0.0046], ["Y", "2b", 0, 0.5, 0.2754], ["Y", "4d", 0, 0.2503, 0.8717], ["Y", "4d", 0, 0.2565, 0.1437], ["Si", "2a", 0, 0, 0.3973], ["Si", "2a", 0, 0, 0.5912], ["Si", "2a", 0, 0, 0.6893], ["Si", "2b", 0, 0.5, 0.3993], ["Si", "2b", 0, 0.5, 0.6805], ["Si", "4d", 0, 0.247, 0.4595], ["Si", "4d", 0, 0.256, 0.747], ["Si", "4d", 0, 0.2968, 0.5587]], "relaxed_in": "r²SCAN", "starting_structure": "a calculated one from the Open Quantum Materials Database"}, "ground_state": {"method": "r²SCAN", "program": "our DFT code", "energy_above_hull_meV_per_atom": 4, "magnetic_order": "none"}, "run_times": {"this_property": ["Our DFT code, r²SCAN single point with Bader charges (19 atoms, 240 k-points): 16 s on 16 vCPUs (AMD EPYC)."]}}